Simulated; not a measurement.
{"formula": "La8Ga2Ti2O19", "space_group": "Pm", "property": "electric field gradients and quadrupole couplings", "method": {"name": "r²SCAN", "program": "dft", "known_error": "In our tests on 74 crystals, 83 quadrupole couplings of various elements lay typically 10% from the measured ones, and within 25% four times in five, though small ones can be far off."}, "notes": ["The gradients are for atoms at rest. Vzz is the tensor's principal value of largest size. A coupling is the size of eQVzz/h, for the isotope's tabulated quadrupole moment Q (Stone, IAEA, INDC(NDS)-0833, 2021). A site's number counts its element's sites in the structure's order.", "The remaining notes are on the crystal's structure and ground state.", "In a wide-gap oxide of Ti, V, Nb, Ta, Mo or W, the gap in r²SCAN is typically 0 to 15% below the measured edge of absorption, by our tests."], "caution": "Some of these results are doubtful; see the notes after them.", "structure": {"cell": {"a": 11.141, "b": 3.933, "c": 11.288, "beta": 90.16}, "sites": [["La", "1a", 0, 0, 0], ["La", "1a", 0.0433, 0, 0.6577], ["La", "1a", 0.4948, 0, 0.9243], ["La", "1a", 0.5369, 0, 0.2776], ["La", "1b", 0.2816, 0.5, 0.131], ["La", "1b", 0.321, 0.5, 0.5148], ["La", "1b", 0.7726, 0.5, 0.7821], ["La", "1b", 0.8039, 0.5, 0.4324], ["Ga", "1a", 0.0859, 0, 0.3415], ["Ga", "1b", 0.2056, 0.5, 0.845], ["Ti", "1a", 0.5993, 0, 0.5924], ["Ti", "1b", 0.7045, 0.5, 0.0865], ["O", "1a", 0.1405, 0, 0.1951], ["O", "1a", 0.1556, 0, 0.8406], ["O", "1a", 0.1865, 0, 0.4658], ["O", "1a", 0.3999, 0, 0.113], ["O", "1a", 0.4411, 0, 0.5583], ["O", "1a", 0.637, 0, 0.7518], ["O", "1a", 0.6613, 0, 0.0925], ["O", "1a", 0.6822, 0, 0.4478], ["O", "1a", 0.8955, 0, 0.8174], ["O", "1a", 0.9332, 0, 0.3822], ["O", "1b", 0.1173, 0.5, 0.9941], ["O", "1b", 0.1847, 0.5, 0.6765], ["O", "1b", 0.3598, 0.5, 0.9086], ["O", "1b", 0.3992, 0.5, 0.3207], ["O", "1b", 0.6193, 0.5, 0.9433], ["O", "1b", 0.6377, 0.5, 0.5937], ["O", "1b", 0.6674, 0.5, 0.2517], ["O", "1b", 0.8574, 0.5, 0.041], ["O", "1b", 0.9134, 0.5, 0.6138]], "relaxed_in": "r²SCAN", "starting_structure": "a calculated one from the Materials Project"}, "values": {"sites": {"La1": {"Vzz_1e21_V_per_m2": 14.4, "asymmetry": 0.52, "isotope": "139La", "quadrupole_coupling_size_MHz": 71.6, "highest_NQR_line_MHz": 14.9}, "La2": {"Vzz_1e21_V_per_m2": 9.88, "asymmetry": 0.06, "isotope": "139La", "quadrupole_coupling_size_MHz": 49.2, "highest_NQR_line_MHz": 10.5}, "La3": {"Vzz_1e21_V_per_m2": 21.2, "asymmetry": 0.12, "isotope": "139La", "quadrupole_coupling_size_MHz": 106, "highest_NQR_line_MHz": 22.6}, "La4": {"Vzz_1e21_V_per_m2": 13.1, "asymmetry": 0.4, "isotope": "139La", "quadrupole_coupling_size_MHz": 65.1, "highest_NQR_line_MHz": 13.7}, "La5": {"Vzz_1e21_V_per_m2": 17.3, "asymmetry": 0.3, "isotope": "139La", "quadrupole_coupling_size_MHz": 86.0, "highest_NQR_line_MHz": 18.3}, "La6": {"Vzz_1e21_V_per_m2": 20.8, "asymmetry": 0.4, "isotope": "139La", "quadrupole_coupling_size_MHz": 104, "highest_NQR_line_MHz": 21.9}, "La7": {"Vzz_1e21_V_per_m2": 15.9, "asymmetry": 0.1, "isotope": "139La", "quadrupole_coupling_size_MHz": 79.2, "highest_NQR_line_MHz": 17.0}, "La8": {"Vzz_1e21_V_per_m2": 15.2, "asymmetry": 0.23, "isotope": "139La", "quadrupole_coupling_size_MHz": 75.9, "highest_NQR_line_MHz": 16.2}, "Ga1": {"Vzz_1e21_V_per_m2": 25.9, "asymmetry": 0.19, "Vzz_axis": "along b", "isotope": "69Ga", "quadrupole_coupling_size_MHz": 107, "highest_NQR_line_MHz": 53.9}, "Ga2": {"Vzz_1e21_V_per_m2": -5.25, "asymmetry": 0.28, "Vzz_axis": "at 47° to its shortest bond (to O)", "isotope": "69Ga", "quadrupole_coupling_size_MHz": 21.7, "highest_NQR_line_MHz": 11.0}, "Ti1": {"Vzz_1e21_V_per_m2": -5.84, "asymmetry": 0.02, "isotope": "49Ti", "quadrupole_coupling_size_MHz": 34.9, "highest_NQR_line_MHz": 7.48}, "Ti2": {"Vzz_1e21_V_per_m2": -5.48, "asymmetry": 0.07, "isotope": "49Ti", "quadrupole_coupling_size_MHz": 32.7, "highest_NQR_line_MHz": 7.01}, "O1": {"Vzz_1e21_V_per_m2": 7.36, "asymmetry": 0.63, "isotope": "17O", "quadrupole_coupling_size_MHz": 4.56, "highest_NQR_line_MHz": 1.28}, "O2": {"Vzz_1e21_V_per_m2": 6.34, "asymmetry": 0.63, "isotope": "17O", "quadrupole_coupling_size_MHz": 3.93, "highest_NQR_line_MHz": 1.1}, "O3": {"Vzz_1e21_V_per_m2": 6.31, "asymmetry": 0.75, "isotope": "17O", "quadrupole_coupling_size_MHz": 3.91, "highest_NQR_line_MHz": 1.08}, "O4": {"Vzz_1e21_V_per_m2": 0.91, "asymmetry": 0.91, "isotope": "17O", "quadrupole_coupling_size_MHz": 0.561, "highest_NQR_line_MHz": 0.151}, "O5": {"Vzz_1e21_V_per_m2": 0.78, "asymmetry": 0.78, "isotope": "17O", "quadrupole_coupling_size_MHz": 0.485, "highest_NQR_line_MHz": 0.133}, "O6": {"Vzz_1e21_V_per_m2": -1.84, "asymmetry": 0.96, "isotope": "17O", "quadrupole_coupling_size_MHz": 1.14, "highest_NQR_line_MHz": 0.303}, "O7": {"Vzz_1e21_V_per_m2": -3.45, "asymmetry": 0.92, "isotope": "17O", "quadrupole_coupling_size_MHz": 2.13, "highest_NQR_line_MHz": 0.572}, "O8": {"Vzz_1e21_V_per_m2": -2.27, "asymmetry": 0.98, "isotope": "17O", "quadrupole_coupling_size_MHz": 1.4, "highest_NQR_line_MHz": 0.373}, "O9": {"Vzz_1e21_V_per_m2": 0.72, "asymmetry": 0.83, "isotope": "17O", "quadrupole_coupling_size_MHz": 0.443, "highest_NQR_line_MHz": 0.12}, "O10": {"Vzz_1e21_V_per_m2": 6.57, "asymmetry": 0.52, "isotope": "17O", "quadrupole_coupling_size_MHz": 4.07, "highest_NQR_line_MHz": 1.17}, "O11": {"Vzz_1e21_V_per_m2": 4.21, "asymmetry": 0.5, "isotope": "17O", "quadrupole_coupling_size_MHz": 2.61, "highest_NQR_line_MHz": 0.749}, "O12": {"Vzz_1e21_V_per_m2": 5.29, "asymmetry": 0.4, "isotope": "17O", "quadrupole_coupling_size_MHz": 3.27, "highest_NQR_line_MHz": 0.955}, "O13": {"Vzz_1e21_V_per_m2": 5.12, "asymmetry": 0.51, "isotope": "17O", "quadrupole_coupling_size_MHz": 3.17, "highest_NQR_line_MHz": 0.908}, "O14": {"Vzz_1e21_V_per_m2": 1.22, "asymmetry": 0.86, "isotope": "17O", "quadrupole_coupling_size_MHz": 0.755, "highest_NQR_line_MHz": 0.204}, "O15": {"Vzz_1e21_V_per_m2": -2.22, "asymmetry": 0.9, "isotope": "17O", "quadrupole_coupling_size_MHz": 1.37, "highest_NQR_line_MHz": 0.369}, "O16": {"Vzz_1e21_V_per_m2": -4.1, "asymmetry": 0.37, "isotope": "17O", "quadrupole_coupling_size_MHz": 2.54, "highest_NQR_line_MHz": 0.743}, "O17": {"Vzz_1e21_V_per_m2": -2.24, "asymmetry": 0.61, "isotope": "17O", "quadrupole_coupling_size_MHz": 1.38, "highest_NQR_line_MHz": 0.391}, "O18": {"Vzz_1e21_V_per_m2": 1.14, "asymmetry": 0.14, "isotope": "17O", "quadrupole_coupling_size_MHz": 0.705, "highest_NQR_line_MHz": 0.211}, "O19": {"Vzz_1e21_V_per_m2": -0.74, "asymmetry": 0.24, "isotope": "17O", "quadrupole_coupling_size_MHz": 0.457, "highest_NQR_line_MHz": 0.136}}}, "ground_state": {"method": "r²SCAN", "program": "dft", "energy_above_hull_meV_per_atom": 52, "magnetic_order": "none"}, "notes_on_the_results": {"notes": ["By Löwdin's projections, Ga1's p orbital along the axis of Vzz holds 0.40 electrons, and the two across it 0.47 each on average; Ga2's p orbital along the axis of Vzz holds 0.47 electrons, and the two across it 0.44 each on average. These counts move charge from anions to cations, so they compare only between sites with like neighbours, and to about 0.03 electron. In our tests an imbalance of under 0.2 electron followed the gradient poorly.", "Where the asymmetry is near 1, Vzz's sign and axis say little."]}, "run_times": {"this_property": ["r²SCAN single point with electric field gradients (31 atoms, 80 k-points): 31 s on 16 vCPUs (AMD EPYC).", "r²SCAN single point (31 atoms, 80 k-points): 44 s on 16 vCPUs (AMD EPYC).", "Together these used 20 vCPU-minutes."]}}